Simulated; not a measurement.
{"formula": "Tl3Bi2PuTe6", "space_group": "C2/m", "property": "refractive index and optical absorption", "method": {"name": "r²SCAN+rVV10 by independent particles, moved to HSE06's gap, without excitons, local fields, phonons or spin–orbit coupling", "program": "dft", "known_error": "In our test on PbTe, whose gap spin–orbit coupling nearly closes, this method falsely made it a solar cell of 28% efficiency."}, "notes": ["Spin–orbit coupling, which is left out, splits a partly filled f shell, and may change the gap and this spectrum markedly.", "The onsets share the error of HSE06's gap. We have no test on such magnets, and in our tests on four magnetic dioxides of actinides HSE06 missed the measured gap by 0.3 eV on average.", "The remaining notes are on the crystal's structure and ground state.", "A partly filled 5f shell has several states in r²SCAN, and a calculation can end in one that is up to 0.1 eV per atom above the lowest, with another gap and another ranking of the magnetic orders.", "The ground state's band edges weren't searched for again with spin–orbit coupling, so its gap with that may be too wide. The ground state's two gaps alone don't show whether spin–orbit coupling has inverted the bands.", "With moments on an open 5f shell, the gap in r²SCAN+rVV10 was typically one to two thirds of HSE06's in our tests, both without spin–orbit coupling, which may narrow them.", "With spin–orbit coupling a gap in r²SCAN+rVV10 is usually too narrow, unless the bands are inverted, so it needn't be nearer the real one than the gap without.", "r²SCAN+rVV10 can choose the wrong magnetic order, or give one to a crystal that really has none."], "caution": "Some of these results are doubtful; see the notes after them.", "structure": {"cell": {"a": 7.848, "b": 13.577, "c": 8.322, "beta": 108.19}, "sites": [["Tl", "2a", 0, 0, 0], ["Tl", "4g", 0, 0.3339, 0], ["Bi", "4h", 0, 0.1662, 0.5], ["Pu", "2d", 0, 0.5, 0.5], ["Te", "4i", 0.2399, 0, 0.7212], ["Te", "8j", 0.2415, 0.333, 0.724]], "relaxed_in": "r²SCAN+rVV10", "starting_structure": "a calculated one from the Alexandria database"}, "values": {"refractive_index_at_long_wavelengths": 3.81, "electronic_permittivity": 14.5, "refractive_index_at_589_nm": 5.29, "refractive_index_at_589_nm_by_polarisation": {"at 50° from c": 5.09, "at 32° from b": 5.35, "at 22° from a": 5.42}, "birefringence_at_long_wavelengths": 0.057, "birefringence_at_589_nm": 0.326, "abbe_number": null, "onset_of_direct_absorption_at_1_per_μm_eV": 1.56, "onset_above_band_gap_eV": 0.49, "onset_of_direct_absorption_at_10_per_μm_eV": 2.04, "direct_absorption_at_589_nm_per_μm": 11, "efficiency_of_an_ideal_solar_cell_0.5_μm_thick_by_direct_absorption_percent": 20.9}, "ground_state": {"method": "r²SCAN+rVV10", "program": "dft", "energy_above_hull_meV_per_atom": 7, "magnetic_order": "antiferromagnetic"}, "notes_on_the_results": {"notes": ["Spin–orbit coupling takes much of r²SCAN+rVV10's gap, so this spectrum, which lacks it, may be far from the real one.", "Every transition is moved up by 0.57 eV, which makes the least direct gap 1.21 eV, as in HSE06. The band gap in HSE06 is 1.07 eV, and without phonons nothing is absorbed between the two.", "The transition across r²SCAN+rVV10's least direct gap is forbidden or nearly so: its Kane energy 2|p|²/m is under 0.01 eV. The first transition at that point whose mean Kane energy is 1 eV or more lies 1.27 eV higher.", "Direct absorption that is under 1 per μm, but can still matter in a thick piece, begins at the least direct gap of 1.21 eV.", "Some polarisation reaches 1 per μm at 1.47 eV, and at 1.61 eV all of them do, a spread of 0.14 eV. The first polarisation lies at 29° from c and the last at 42° from b, 72° apart.", "Up to 8 eV, the mean ε₂, smoothed by 0.1 eV, has a peak of 37 at 2.9 eV.", "Light of 589 nm lies above the direct gap, so the index there is the real part of a complex one, which we haven't tested and which can change fast with the wavelength. The mean index rises by 0.8764 from 656 to 486 nm, for an Abbe number of 4.9, which doesn't count, since the crystal absorbs at or near those wavelengths.", "Sunlight (AM1.5G) offers 44.8 mA/cm² above the band gap of 1.07 eV, of which a film 500 nm thick on a mirror, with no reflection at its front, absorbs 29.4 by direct transitions. With only the radiative loss of a perfect absorber with that gap, a film's efficiency would be 20.9%.", "In a magnet one shift for all transitions is crude, and those within an ion's own shell, which colour many such crystals, are missing. Its magnetic order, with its orbitals, has less symmetry than the given structure, and so adds to any difference between polarisations. Domains, or warmth, would average that part out. With Tl, Bi and Pu, spin–orbit coupling could lower the edge by anything from almost nothing to about 1.2 eV, and no value from this spectrum is corrected for that. If p, d or f levels of Tl, Bi, Pu and Te form a band edge, spin–orbit coupling mixes them, which can brighten a weak or forbidden transition, though not one that parity forbids, and can shrink the spread between polarisations. r²SCAN+rVV10 misplaces the f levels of Pu, so the transitions from or to them are unreliable.", "The remaining notes are on the crystal's structure and ground state.", "The ground state's moments on plutonium are the spins alone, without the orbital moments that spin–orbit coupling brings. The real moments on plutonium, and their order, may be quite different, or they may vanish.", "In its magnetic order, a distortion shifts atoms by up to 0.01 Å, which is averaged out in the structure that is given."]}, "run_times": {"this_property": ["HSE06 single point with band energies, 2 runs (24 atoms, 12 k-points, bands at 10 k-points, spin-polarised): 53 to 61 min each on 32 vCPUs (Intel Xeon).", "PBEsol+U single point, 2 runs (24 atoms, 4 k-points, spin-polarised): 50 s to 11 min each on 4 vCPUs (Intel Xeon).", "PBEsol+U search for the lowest filling of the orbitals (24 atoms, 4 k-points, spin-polarised, light settings): 14 min on 4 vCPUs (Intel Xeon).", "r²SCAN+rVV10 single point with independent-particle optics, with its SCF unconverged (24 atoms, 48 k-points, 167 empty bands, spin-polarised): 15 min on 16 vCPUs (Intel Xeon).", "r²SCAN+rVV10 single point with independent-particle optics (24 atoms, 48 k-points, 167 empty bands, k·p interpolation between the k-points, spin-polarised): 2.5 h on 32 vCPUs (Intel Xeon).", "r²SCAN+rVV10 single point with independent-particle optics (24 atoms, 48 k-points, 1 k-point for the optics, 64 empty bands, spin-polarised): 31 min on 16 vCPUs (Intel Xeon).", "Together these used 154 vCPU-hours."]}}